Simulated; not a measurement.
{"formula": "Cu3AsS4", "space_group": "I-42m", "property": "point defect", "of": {"defect": "Mo on As's site"}, "method": {"name": "r²SCAN supercell at one k-point, searched from several starting structures in PBEsol, corrected for its size, and set against HSE06's band edges", "program": "VASP 6.6.1, with our DFT code for the band edges and the permittivity, and pydefect 0.10.1 for the correction", "known_error": "Twenty donors' levels were 0.15 eV from measured ones on average, but the seven deeper than 0.1 eV were 0.4 off and the worst 1.4; formation energies were 0.5 eV off for Schottky and Frenkel pairs, nearly all in halides, and a like calculation of neutral oxygen vacancies was 0.8 eV off; those tests had no host whose gap r²SCAN closes."}, "notes": ["Charges from +1 to −1 were calculated, in a supercell of 48 atoms whose images lie 9.8 Å apart. There, at one mean-value k-point, away from Γ, VASP relaxed eight defect structures with PBEsol, and then, with r²SCAN, the best at each charge that the defect held. A relaxation stops, often at its first step in the second functional, once it is predicted to gain under 4 meV more in the first or 8 meV in the second, and that gain is counted. One that runs out of steps may have up to 50 meV left. The size correction (after Kumagai and Oba) uses a static permittivity of 15.9 to 16.4 by axis, from our DFT code's perturbation theory with r²SCAN. That functional gives this crystal next to no gap, so the permittivity is a rough one, from a coarse k-mesh that avoids the points of high symmetry.", "Where Mo has a partly filled d or f shell, its levels are less sure, since r²SCAN misplaces such a shell.", "The remaining notes are on the crystal's structure and ground state.", "r²SCAN puts Cu's and Ag's filled d levels too high, so such a compound's gap is typically 0.6 to 1.1 eV too narrow, and can close."], "caution": "Some of these results are doubtful; see the notes after them.", "values": {"host_band_gap_eV": 0.73, "stable_charges": [0, -1], "transition_levels": [{"charges": "0/-1", "above_valence_band_eV": 0.03, "below_conduction_band_eV": 0.7, "kind": "shallow acceptor"}], "formation_energy_with_fermi_level_at_valence_band_top_eV": {"0": 1.45, "-1": 1.47}, "formation_energy_with_fermi_level_in_mid_gap_eV": 1.11, "growth_for_these_energies": {"favours_the_defect": "most", "chemical_potentials_from_elements_at_0_K_eV": {"Mo": -2.93, "As": -0.7}, "in_equilibrium_with": ["the phases into which the crystal would decompose, in its place", "solid Cu₉As₄S₁₂ (structure by analogy)", "solid CuS from our own calculations", "solid MoS₂ from the Materials Project"]}}, "structure": {"cell": {"a": 5.259, "c": 10.481}, "sites": [["Cu", "2a", 0, 0, 0], ["Cu", "4d", 0, 0.5, 0.25], ["As", "2b", 0, 0, 0.5], ["S", "8i", 0.2531, 0.2531, 0.1258]], "relaxed_in": "r²SCAN", "starting_structure": "a calculated one from the Materials Cloud three-dimensional crystals database, as copied in the data set Massive Atomic Diversity"}, "ground_state": {"method": "r²SCAN", "program": "our DFT code", "energy_above_hull_meV_per_atom": 22, "magnetic_order": "none"}, "notes_on_the_results": {"notes": ["Aligned by the mean electrostatic potential, HSE06's valence-band top lies 0.61 eV below r²SCAN's, and its conduction-band bottom 0.10 eV above r²SCAN's, whose gap is 0.01 eV with the supercell's settings. Since its bands meet or nearly do, r²SCAN's edges needn't be the same states as HSE06's, so whatever rests on them is rough. Unless it is said below, a deep level stays put while those edges move, so its depth changes by that edge's shift.", "The level (0/−1) is shallow: no deeper state of its hole was found by a search that began in PBEsol, and a hydrogen-like model with a calculated band mass of 0.5 free-electron masses binds it by roughly 0.026 eV.", "At a charge of −1, it has 4 S at 2.23 Å, where As had 4 S at 2.26 Å.", "These energies put the crystal 22 meV per atom above its competing phases of other formulas, which is within the functional's error, so it is taken as level with them, which narrows the chemical potentials' range or fixes them.", "These further numbers aren't settled. A state at a charge of +1 isn't counted, since a carrier is too loosely held for this method to be trusted on its energy. If it is counted, then by r²SCAN's own states, at +1 and −1, (+1/−1) lies 0.05 eV above the valence-band top. A carrier in a wide orbital is counted from its band edge there, and moves with it from r²SCAN to HSE06. The energy of so spread a hole depends on the cell. At its one k-point, the perfect crystal's highest filled level lies 0.13 eV below the valence-band top.", "With so narrow a gap in r²SCAN the bands are far from parabolic, so the band mass is rough, and so is a shallow level's depth. Only the nearest neighbours are listed, so longer bonds may be left out."]}, "run_times": {"this_property": ["Our DFT code, r²SCAN single point, 2 runs (8 atoms): 7 s (75 k-points) and 11 s (245 k-points) on 4 vCPUs (AMD EPYC).", "Our DFT code, r²SCAN single point with band energies, 3 runs (8 atoms, 147 k-points): from 12 s (bands at 4 k-points) to 22 s (bands at 90 k-points) on 4 vCPUs (AMD EPYC), summing to 47 s.", "Our DFT code, r²SCAN single point with band energies (8 atoms, 147 k-points, bands at 463 k-points): 17 s on 16 vCPUs (AMD EPYC).", "Our DFT code, HSE06 single point with band energies, 2 runs (8 atoms, 5×5×5 k-mesh): 54 s (bands at 3 k-points) and 58 s (bands at 4 k-points) on 16 vCPUs (AMD EPYC).", "Our DFT code, HSE06 single point (8 atoms, 5×5×5 k-mesh): 28 s on 16 vCPUs (AMD EPYC).", "Our DFT code, r²SCAN DFPT permittivity and Born charges with their ground state (8 atoms, 75 k-points): 3.4 min on 4 vCPUs (AMD EPYC).", "Our DFT code, r²SCAN DFPT Γ-point phonons with their ground state (8 atoms, 75 k-points): 24 min on 4 vCPUs (AMD EPYC).", "pydefect, finite-size charge corrections, 8 runs: 2 to 3 s each on 4 vCPUs, summing to 23 s.", "Its runs, timed or not, include those on the perfect crystal, and any on an element, but not those behind its hull of competing phases."]}}